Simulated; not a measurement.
{"formula": "NaI3O8", "space_group": "P-4", "property": "lattice thermal conductivity", "of": {"temperature_K": 300}, "method": {"name": "the phonons' Boltzmann equation with three-phonon, four-phonon and isotope scattering, and wave-like tunnelling between branches, on forces from r²SCAN", "program": "The DFT code, phono3py 4.13 and FourPhonon 1.3, with our own scripts for the force constants", "known_error": "In our test of r²SCAN near 300 K on 7 crystals with such strongly damped phonons, it was typically a factor of 1.4 from the measured value, and mostly too low."}, "notes": ["The crystal is taken as perfectly ordered, and any mixing of its elements on one kind of site, as in a solid solution, would usually lower the conductivity, and greatly if their masses differ widely.", "The conductivity is a mean over directions, for the perfect lattice as it is at 0 K, whether or not that survives to this temperature.", "The force constants were fitted to the forces in 70 randomly displaced supercells, with Born charges found by perturbation theory with r²SCAN.", "The strongest bonds set the cubic forces' share, which says little of a loosely held atom.", "The carriers' medians are weighted by the heat that each mode carries, and that of the free path needn't be the product of the other two. These medians follow whichever modes still carry the heat, so more scattering can raise them.", "Branches are counted from the lowest at each wavevector.", "The phonons' mesh has 225 wavevectors, and a listed mode's share of the heat is that of all its equivalent wavevectors together. The modes nearest Γ also stand for the longer waves that the mesh misses, so their shares, and those of the lowest frequencies, depend on the mesh.", "Tunnelling between branches is in the conductivity, and is left out of the shares of the heat and of the medians.", "An element's sites are numbered in the order in which the structure lists them.", "Wavevectors q are in the reciprocal axes of the conventional cell.", "The values leave out spin–orbit coupling.", "The remaining notes are on the crystal's structure and ground state.", "The gap in r²SCAN is typically 20 to 30% too narrow, by our tests."], "caution": "Some of these results are doubtful; see the notes after them.", "structure": {"cell": {"a": 8.15, "c": 5.766}, "sites": [["Na", "1a", 0, 0, 0], ["Na", "1c", 0.5, 0.5, 0], ["I", "2g", 0, 0.5, 0.1059], ["I", "4h", 0.23, 0.2482, 0.613], ["O", "4h", 0.0133, 0.2257, 0.6583], ["O", "4h", 0.0891, 0.7343, 0.1412], ["O", "4h", 0.1675, 0.4472, 0.3017], ["O", "4h", 0.2682, 0.4272, 0.7873]], "relaxed_in": "r²SCAN", "starting_structure": "a calculated one from the Materials Project"}, "values": {"conductivity_W_per_m_K": 0.86, "conductivity_by_axis_W_per_m_K": {"a": 0.91, "b": 0.91, "c": 0.77}, "isotopically_pure_conductivity_W_per_m_K": 0.87, "conductivity_in_100_nm_grains_W_per_m_K": 0.8, "conductivity_by_axis_within_one_100_nm_grain_W_per_m_K": {"a": 0.85, "b": 0.85, "c": 0.69}, "frequency_below_which_heat_is_carried_in_100_nm_grains_cm-1": {"50%": 32, "90%": 177}, "percent_of_heat_by_the_lowest_three_branches_in_100_nm_grains": 68, "lattice_thermal_diffusivity_mm2_per_s": 0.42, "isochoric_heat_capacity_MJ_per_m3_K": 2.04, "heat_carriers": {"median_free_path_nm": 7.7, "median_speed_km_per_s": 1.4, "median_lifetime_ps": 5.5, "percent_of_heat_capacity_that_carries_half_the_heat": 1.0}, "frequency_below_which_heat_is_carried_cm-1": {"50%": 31, "90%": 155}, "percent_of_heat_by_frequency_cm-1": {"0 to 50": 73, "50 to 100": 13, "100 to 150": 4, "150 to 200": 3, "200 to 250": 1, "250 to 300": 2, "300 to 350": 1, "over 350": 4}, "percent_of_heat_by_branch": {"1": 23, "2": 27, "3": 22, "4": 3, "5": 2, "6": 1, "7 to 72": 22}, "modes_that_carry_the_most_heat": [{"branch": 2, "at": "q = (1/5, 0, 0)", "equivalent_wavevectors": 4, "frequency_cm-1": 16, "speed_km_per_s": 1.9, "lifetime_ps": 22, "percent_of_heat": 5.8}, {"branch": 2, "at": "q = (1/5, 0, 1/9)", "equivalent_wavevectors": 8, "frequency_cm-1": 20, "speed_km_per_s": 1.8, "lifetime_ps": 14, "percent_of_heat": 5.2}, {"branch": 1, "at": "q = (1/5, 0, 1/9)", "equivalent_wavevectors": 8, "frequency_cm-1": 17, "speed_km_per_s": 1.6, "lifetime_ps": 18, "percent_of_heat": 5.1}, {"branch": 3, "at": "q = (0, 0, 1/9)", "equivalent_wavevectors": 2, "frequency_cm-1": 19, "speed_km_per_s": 2.9, "lifetime_ps": 21, "percent_of_heat": 4.4}, {"branch": 1, "at": "q = (1/5, 0, 0)", "equivalent_wavevectors": 4, "frequency_cm-1": 13, "speed_km_per_s": 1.8, "lifetime_ps": 15, "percent_of_heat": 3.4}, {"branch": 3, "at": "q = (1/5, 0, 1/9)", "equivalent_wavevectors": 8, "frequency_cm-1": 27, "speed_km_per_s": 2.1, "lifetime_ps": 5.8, "percent_of_heat": 3.0}, {"branch": 2, "at": "q = (1/5, 1/5, 1/9)", "equivalent_wavevectors": 8, "frequency_cm-1": 23, "speed_km_per_s": 1.8, "lifetime_ps": 8.5, "percent_of_heat": 2.9}, {"branch": 3, "at": "q = (1/5, 0, 0)", "equivalent_wavevectors": 4, "frequency_cm-1": 20, "speed_km_per_s": 1.9, "lifetime_ps": 8.3, "percent_of_heat": 2.2}], "heat_capacity_weighted_anharmonic_linewidth_percent_of_frequency": 4.5, "cubic_forces_at_classical_thermal_displacements_percent_of_harmonic": 16, "four_phonon_percent_of_heat_carrying_phonons_scattering": 15, "tunnelling_percent_of_conductivity": 39}, "ground_state": {"method": "r²SCAN", "program": "dft", "energy_above_hull_meV_per_atom": 0, "magnetic_order": "none"}, "notes_on_the_results": {"notes": ["The conductivity would be 12% higher without four-phonon scattering, and unchanged in the relaxation-time approximation.", "Our own correction for the longest sound waves, which phono3py's mesh samples poorly, gives 9% of the conductivity.", "The grains' walls are taken to scatter every phonon. The conductivity in grains includes 0.33 W/(m K) of tunnelling, which was calculated again with the walls' scattering added to the modes' widths. The values by axis within one grain include tunnelling.", "Tunnelling isn't calculated again for the mean values without four-phonon scattering and with one isotope of each element, but is held at 0.33 W/(m K).", "By the fitted force constants, the lowest optical mode at Γ is 46 cm⁻¹, with 57% of its kinetic energy on I (40% on I2 and 17% on I1) and 41% on O (17% on O3 and 14% on O4); and the lowest mode of the waves that double the cell, at M, is 22 cm⁻¹, moving the atoms mostly perpendicular to c, with 71% of its kinetic energy on I (37% on I1 and 34% on I2) and 26% on O. Under 40 cm⁻¹ the fit can be off by tens of cm⁻¹, and can hide a weak instability. A mode can be low because its atoms are heavy, so these shares needn't show which atom is held most loosely.", "At 300 K its phonons are strongly damped. Heat then also shifts their frequencies, which is left out, and can change the value by a third or more.", "A separate calculation of its harmonic spectrum, by frozen waves, found no imaginary mode at its own wavevectors."]}, "run_times": {"this_property": ["Drawing of randomly displaced supercells: 4 s on 4 vCPUs (AMD EPYC).", "r²SCAN single point, 74 runs: from 10 s (72 atoms, 4 k-points) to 46 s (120 atoms, 2×2×2 k-mesh) on 16 vCPUs (AMD EPYC), summing to 22 min.", "r²SCAN DFPT permittivity and Born charges with their ground state (24 atoms, 24 k-points, further k-points of its own for the field's response): 26 s on 16 vCPUs (AMD EPYC).", "phono3py and FourPhonon, phonon Boltzmann transport with three-phonon scattering and randomly sampled four-phonon processes, after a fit of force constants to given forces (24 atoms, 225 three-phonon q-points): 5.4 min on 16 vCPUs (AMD EPYC).", "Together these used 7.4 vCPU-hours."]}}